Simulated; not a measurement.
{"formula": "K3O(NO2)", "space_group": "I4cm", "property": "surface energy and band edges", "of": {"face": "(0 0 1)", "terminations": ["2 O, with K at 0.35 Å beneath it as cut", "2 K, with O at 0.15 Å beneath it as cut"]}, "method": {"name": "r²SCAN on a slab", "program": "dft"}, "notes": ["The cut breaks 27.3 K–O (2.63 to 3.04 Å) bonds per nm², for the two new faces together.", "The slab's two sides differ, so its energy and stress are their means, and any pair of numbers is in the order of the terminations.", "The slab is bare and stoichiometric. A learned potential (PET-OMat) chose its cut."], "caution": "Some of these results are doubtful; see the notes after them.", "structure": {"cell": {"a": 7.157, "c": 10.37}, "sites": [["K", "4a", 0, 0, 0], ["K", "8c", 0.1868, 0.6868, 0.2603], ["N", "4b", 0.5, 0, 0.0314], ["O", "4a", 0, 0, 0.2462], ["O", "8c", 0.1054, 0.6054, 0.9657]], "relaxed_in": "r²SCAN", "starting_structure": "a measured one from the Crystallography Open Database", "slab": {"atoms": 42, "thickness_A": 15.6, "surface_cell": {"a": 7.16, "b": 7.16, "gamma": 90.0}}}, "values": {"mean_surface_energy_J_per_m2": null, "ionisation_energy_eV": null, "electron_affinity_eV": null}, "ground_state": {"method": "r²SCAN", "program": "dft", "energy_above_hull_meV_per_atom": 22, "magnetic_order": "none"}, "notes_on_the_results": {"notes": ["As cut, the slab seems to have an electric field inside, from a polar cut or from charge that passes between its sides, and it wasn't relaxed. Another termination of this face needn't have one. Such a field tilts a slab's levels, and makes its energy depend on its thickness. So its figures are unreliable, and none is given as a value.", "The remaining notes are on the crystal's structure and ground state.", "In r²SCAN, a gap as narrow as this crystal's is often half the real one, or less."], "on_the_method": {"known_error": "None applies, since it gives no value."}}, "run_times": {"this_property": ["The learned potential PET-OMat, first guess at the structure, which DFT may not use (14 atoms): 10 s on 4 vCPUs (AMD EPYC).", "The learned potential PET-OMat, screening and relaxations of candidate slabs, 4 runs (at most 128 atoms): from 84 s (1 face) to 6.3 min (12 faces) on 16 vCPUs, summing to 14 min.", "r²SCAN single point, 21 runs: from 16 s (42 atoms, 9 k-points, cell with vacuum) to 7.1 min (112 atoms, 30 k-points, cell with vacuum) on 16 vCPUs, summing to 25 min.", "r²SCAN single point, 5 runs: from 16 s (14 atoms, 135 k-points) to 45 s (42 atoms, 6 k-points, cell with vacuum) on 4 vCPUs (AMD EPYC), summing to 2.2 min.", "r²SCAN relaxation in a fixed cell, 8 runs (cell with vacuum): from 37 s (56 atoms, 16 k-points, 6 steps) to 4.5 min (112 atoms, 6 k-points, 9 steps) on 16 vCPUs, summing to 13 min.", "r²SCAN single point with band energies, 4 runs (cell with vacuum): from 62 s (56 atoms, 16 k-points, bands at 13 k-points) to 4.7 min (112 atoms, 9 k-points, bands at 14 k-points) on 16 vCPUs, summing to 9.8 min.", "r²SCAN single point with band energies (14 atoms, 75 k-points, bands at 1 k-point): 11 s on 4 vCPUs (AMD EPYC).", "HSE06 single point with band energies (14 atoms, 75 k-points, bands at 1 k-point): 16 s on 16 vCPUs (AMD EPYC).", "HSE06 single point, 4 runs (cell with vacuum): from 1.8 min (42 atoms, 6 k-points) to 2.8 min (70 atoms, 4 k-points) on 16 vCPUs, summing to 8.5 min.", "Together these used 19 vCPU-hours.", "These runs were for 6 cuts of its faces together."]}}